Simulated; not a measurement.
{"formula": "La2Pt3AgGe4", "space_group": "P-4m2", "property": "optical response and colour of a metal", "method": {"name": "r²SCAN", "program": "dft", "known_error": "In our tests on 21 metals, its reflectance near 633 nm missed the measured one by 4 percentage points in the median, but by 19 to 28 in copper, TiN and AuAl₂, and in an earlier test by 38 in VN."}, "notes": ["The spectrum is that of independent particles, without local fields or spin–orbit coupling. The free electrons' damping isn't calculated, but taken as 0.1 eV. The transitions between bands are smeared by 0.1 eV, and their lifetimes, which would smooth peaks and dips, are left out.", "A reflectance is a flat surface's at normal incidence, and the colour is that of its mirror reflection in daylight. They and ε are means over polarisations. The film is free-standing and has that mean ε, and the sunlight is AM1.5G. The sphere is far smaller than the wavelength, and a value for a range is a mean over photon energy.", "r²SCAN misplaces the f levels of La, so the transitions from or to them are unreliable.", "The lowest plasmon is taken as the first energy at which ε₁ rises through zero with an ε₂ under 2, or under 5 if that zero is sharp. The strongest peak of energy loss can lie far higher. Over 8 eV ε₁ often grazes zero, so the plasmon can be many eV wide, and another zero could have counted. Its energy hasn't been tested against measurement."], "structure": {"cell": {"a": 4.424, "c": 10.113}, "sites": [["La", "2g", 0, 0.5, 0.2549], ["Pt", "1a", 0, 0, 0], ["Pt", "2g", 0, 0.5, 0.6174], ["Ag", "1b", 0.5, 0.5, 0], ["Ge", "1c", 0.5, 0.5, 0.5], ["Ge", "1d", 0, 0, 0.5], ["Ge", "2g", 0, 0.5, 0.8637]], "relaxed_in": "r²SCAN", "starting_structure": "a calculated one from the Alexandria database"}, "values": {"unscreened_plasma_energy_of_free_electrons_eV": 4.64, "least_unscreened_plasma_energy_over_polarisations_eV": 3.42, "polarisation_of_plasmon_and_onset": "across c", "lowest_plasmon_eV": 13.35, "interband_onset_eV": null, "reflectance_percent": {"450 nm": 44, "550 nm": 43, "633 nm": 48, "650 nm": 49}, "permittivity_at_633_nm": {"ε1": -0.81, "ε2": 12}, "interband_ε2": {"0.5 eV": 48, "0.75 eV": 35, "1 eV": 25, "1.25 eV": 20, "1.5 eV": 17, "2 eV": 12, "3 eV": 9.0, "5 eV": 8.2}, "plasmonic_quality_−ε1/ε2_at_633_nm": 0.07, "colour_CIELAB": {"L*": 72, "a*": 2, "b*": 1, "C*": 2}, "sunlight_absorbed_by_an_opaque_piece_percent": 44, "daylight_through_a_10_nm_film_percent": 35, "width_of_hyperbolic_range_eV": 0.0, "absorption_of_a_small_sphere_in_water_um2_per_um3": {"400 to 700 nm": 20, "700 to 1350 nm": 7.5}, "mean_interband_ε2_from_800_to_2500_nm": 27}, "ground_state": {"method": "r²SCAN", "program": "dft", "energy_above_hull_meV_per_atom": 14, "magnetic_order": "none"}, "notes_on_the_results": {"notes": ["The free electrons' plasma energy is 4.64 eV (5.1 across c and 3.4 along c). The plasmon is given for light polarised across c, where the crystal conducts best. That polarisation's ε₁ first rises through zero at 1.91 eV, but with an ε₂ of 13 that is too damped to count as a plasmon. The lowest zero that is sharp, or has little loss, is the plasmon at 13.35 eV.", "For light polarised across c, the ε₂ of the transitions between bands is already over 1 at 0.3 eV, the lowest energy that is looked at, so no onset is given. A clear window, in which it stays under 1 just above the plasmon, is looked for only where the plasmon lies under 5 eV.", "At 633 nm, by axis, ε is 0.34 + 13i across c and −3.1 + 12i along c. Depending on the polarisation, it reflects 46% across c and 51% along c, a contrast of 5 points.", "The absorption of a small sphere of it in water has no strong, clear peak between 0.5 and 5 eV, but rises to 53 μm² per μm³ by 5 eV. The sphere's plasmon needs ε₁ near −3.5 and a small ε₂.", "From 5.77 eV to 6.20 eV, ε₁ is negative for one polarisation and positive for another, and that is the widest of several such stretches. But to count as hyperbolic it has to be larger in size than ε₂ in both, and no such range is 0.05 eV wide. Within that stretch it comes nearest at 6.00 eV, where ε is 1.3 + 8.2i across c and −0.63 + 7.3i along c."]}, "run_times": {"this_property": ["r²SCAN single point with independent-particle optics (10 atoms, 294 k-points, 147-point k-mesh for the optics, 175 bands, k·p interpolation between the k-points): 2.0 min on 4 vCPUs (AMD EPYC)."]}}